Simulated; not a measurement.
{"formula": "Ag2NiRhO4", "space_group": "P2/m", "property": "magnetocrystalline anisotropy and orbital moments", "method": {"name": "r²SCAN with spin–orbit coupling, by second variation with a local stand-in for r²SCAN's exchange–correlation kernel in the spins' response", "program": "dft", "known_error": "On 20 ferromagnetic metals in our tests, given their measured structures and orders, it had the measured easy direction for 15 and the anisotropy constant within a factor of two for 10, but another order can reverse its sign."}, "notes": ["The finest k-mesh has 2,880 points, with 65 empty bands and a smearing of 0.1 eV.", "An element's sites are numbered as they come in the structure.", "The remaining notes are on the crystal's structure and ground state.", "r²SCAN+U can choose the wrong magnetic order, or give one to a crystal that really has none."], "caution": "The crystal's structure or ground state is in some doubt; see the notes after the results.", "values": {"anisotropy_constant_MJ_per_m3": null}, "structure": {"cell": {"a": 5.246, "b": 3.029, "c": 6.435, "beta": 106.02}, "sites": [["Ag", "1a", 0, 0, 0], ["Ag", "1e", 0.5, 0.5, 0], ["Ni", "1f", 0, 0.5, 0.5], ["Rh", "1g", 0.5, 0, 0.5], ["O", "2m", 0.1169, 0, 0.3392], ["O", "2n", 0.3977, 0.5, 0.6661]], "relaxed_in": "r²SCAN+U (U = 2.4 eV on Ni)", "starting_structure": "a guess, made by putting other elements into another crystal's structure, and relaxing or resizing it with learned potentials"}, "ground_state": {"method": "r²SCAN+U", "program": "dft", "energy_above_hull_meV_per_atom": 0, "magnetic_order": "ferrimagnetic"}, "notes_on_the_results": {"notes": ["None of the figures below is given as a value, since it is an oxide or a halide that comes out as a metal, which is often false and then spoils the anisotropy.", "Spin–orbit coupling is added to the collinear state by second variation. In r²SCAN the spin moments within atomic spheres are Ag1 −0.03, Ni 1.35, Rh −0.26, O1 −0.03 μB. This calculation leaves out the U, so its moments and gap differ from the ground state's. The net spin moment gives μ₀M = 0.12 T.", "The easiest direction comes out as [1 0 0.60]. Spins along [−0.70 0 1] cost 1.25 meV per magnetic atom more, and along b, the hardest, 1.39. The barrier between the first two is K = 2.03 MJ/m³, to within about 0.13 from the k-points and their smearing.", "Orbital moments within atomic spheres, in second variation, with the spins along [1 0 0.60] and then along [−0.70 0 1], and positive where parallel to the atom's spin: Ag1 0.004 and 0.007; Ag2 0.003 and 0.001; Ni 0.058 and 0.070; Rh 0.069 and 0.039; O1 0.004 and 0.002; O2 0.000 and −0.004 μB.", "The remaining notes are on the crystal's structure and ground state.", "The crystal comes out as a metal with its U, which suits insulators: a U favours moments, and an order of charges or orbitals that would open a gap can be missed.", "The ground state leaves out spin–orbit coupling, which is strong on Rh, and can change or remove the moments, and with them the order and any gap."]}, "run_times": {"this_property": ["r²SCAN single point with force-theorem magnetic anisotropy, 2 runs (8 atoms, 360 k-points, spin-polarised): 35 s and 2.0 min (2,880-point k-mesh for the non-self-consistent bands) on 16 vCPUs (AMD EPYC).", "pymatgen, Ewald sums of magnetic dipoles: 1 s on 4 vCPUs (AMD EPYC).", "Together these used 41 vCPU-minutes."]}}